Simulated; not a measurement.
{"formula": "ZrPtSi", "space_group": "Pnma", "property": "dilute substitutional solute", "of": {"solute": "Ni"}, "method": {"name": "r²SCAN supercell, relaxed in a fixed cell and corrected for its strain", "program": "dft", "known_error": "In pure non-magnetic metals, plain r²SCAN missed 22 measured heats of solution by 0.13 eV on average and up to 0.5, 32 changes of volume by 0.6 Å³ and up to 3.8, with transition metals' the worst, and 18 bindings with a vacancy by 0.07 eV and up to 0.2, and all three heats at saturation were 0.3 to 0.7 eV too high; no compound was checked."}, "notes": ["One atom of Ni took the place of one of Pt or Si or Zr in a supercell of 48 atoms that repeats every 10.1 Å, and the atoms were relaxed in the fixed cell. Each of three unlike sites was calculated.", "The values leave out spin–orbit coupling."], "caution": "Some of these results are doubtful; see the notes after them.", "values": {"replaces": "Pt", "heat_of_solution_from_its_element_eV": -0.82, "chemical_potential_of_the_replaced_atom_for_that_heat_from_its_element_eV": -1.75, "heat_of_solution_at_saturation_eV": 0.03, "change_of_volume_Å3_per_solute_atom": -4.1}, "structure": {"cell": {"a": 6.629, "b": 3.912, "c": 7.567}, "sites": [["Zr", "4c", 0.024, 0.25, 0.1781], ["Pt", "4c", 0.1453, 0.25, 0.5647], ["Si", "4c", 0.2641, 0.25, 0.8785]], "relaxed_in": "r²SCAN", "starting_structure": "a measured one from the Crystallography Open Database"}, "ground_state": {"method": "r²SCAN", "program": "dft", "energy_above_hull_meV_per_atom": 0, "magnetic_order": "none"}, "notes_on_the_results": {"notes": ["Its heat of solution on Pt is −0.82 eV, counted from ferromagnetic fcc Ni (space group Fm-3m), so dissolving it gives off heat. That is for the growth of the host that favours the solute most, with a chemical potential, counted from the element at 0 K, of −1.75 eV for Pt, in equilibrium with solid ZrSi from the Materials Project. The heat would be 0.53 eV on Si and 1.01 eV on Zr, in the growth that favours each. So those differences needn't be site preferences. The Ni prefers the site of Pt to that of Zr by 2.20 eV where the host is grown poorest in Pt, the site of Pt to that of Si by 1.35 eV where it is poorest in Si, and the site of Pt to that of Zr by 1.46 eV where it is poorest in Zr. At saturation the heat on Pt is 0.03 eV, with chemical potentials, counted from the elements at 0 K, of −0.47 eV for Ni and −1.37 eV for Pt, in equilibrium with solid ZrNiSi from the Materials Project. The higher the heat at saturation, the less dissolves.", "With the Ni on Pt, relaxing moves the nearest atoms: 4 Si by 0.07 Å inwards on average; 2 Pt by 0.03 Å inwards; 2 Zr by 0.03 Å inwards. The Ni ends 0.06 Å off the site, and as nearest neighbours has 4 Si at 2.40 to 2.49 Å, 2 Pt at 2.85 Å and 2 Zr at 2.96 Å. By the cell's stress and the host's bulk modulus, each atom of Ni would shrink the crystal by 4.1 Å³, or 25% of a mean atom's volume. The Ni has next to no moment.", "On Si the Ni would change the volume by −0.7 Å³, and has 4 Pt at 2.54 to 2.62 Å and 5 Zr at 2.66 to 2.75 Å. On Zr it would change the volume by −4.1 Å³, ends 0.72 Å off the site, and has 3 Si at 2.32 to 2.67 Å, 1 Pt at 2.69 Å and 1 Zr at 2.72 Å.", "No site between the atoms was calculated. Each cell was relaxed again after the Ni had been pushed 0.3 Å off its place, so that no symmetry could hold it. That lowered the cell's energy by 0.06 eV for the lone Ni on Zr, and the results above are for that form. A lower form may still have been missed. Zero-point motion and the entropy of vibrations are left out."]}, "run_times": {"this_property": ["Choice of a supercell: 2 s on 16 vCPUs (AMD EPYC).", "r²SCAN single point, 11 runs: from 10 s (12 atoms, 864 k-points) to 3.3 min (48 atoms, 6×6×6 k-mesh) on 16 vCPUs (AMD EPYC), summing to 16 min.", "r²SCAN relaxation in a fixed cell, 18 runs (48 atoms, 3×3×3 k-mesh): from 32 s (4 steps) to 4.6 min (spin-polarised, 9 steps) on 16 vCPUs (AMD EPYC), summing to 29 min.", "Together these used 12 vCPU-hours.", "Its runs, timed or not, include those on the perfect crystal, but not any shared ones behind its elements' energies and its competing phases."]}}